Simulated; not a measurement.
{"defect": "a dangling bond on Si, backed by two Si and one O", "passivant": "O", "place": "0.6 Å into the Si from interface 2, the lower (001) face of Si under HfO₂", "stack": "HfO₂ on Si(001)", "series": ["one dangling bond's passivants (at H122, a dangling bond on Si, backed by two Si and one O) in a stack of HfO₂ on Si(001), by the passivant", "O on the dangling bonds in a stack of HfO₂ on Si(001)"], "model": "The clean cell has 237 atoms and is 10.9 × 10.9 Å in the plane. It repeats 17 Å of Si and 14 Å of amorphous HfO₂, with no vacuum. The cell is a periodic stack of 17 Å of Si(001), at its own r²SCAN lattice in the plane, and 14 Å of amorphous HfO₂, of about 10.0 g/cm³. The channel's two faces have 24 Si–O and 4 Si–H bonds, and 2 Si–Si between their own atoms. The film has just enough oxygen to close every shell. The learned potentials NEP89 and PET-MAD melted the film and cooled it over about 160 ps, with restraints that kept the faces' chosen bonds, the layers and a small dipole, and kept it from crystallising. It was chosen from several such quenches for a clean gap and a weak field in the channel, in r²SCAN. r²SCAN made and undid 24 defects in it, to let it settle, and relaxed its atoms and its period. A real interface has many local structures, and this is only one model.", "method": "Plane-wave PAW DFT in our DFT code, with waves that fade out about a cutoff of 510 eV and end at 561, the one k-point (¼, ¼, ¼) and 0.01 eV of Gaussian smearing. The meta-GGA r²SCAN and the screened hybrid HSE06 each relaxed all the atoms, at a fixed lattice. The learned potential PET-MAD, which knows no charge, relaxed 11 starts of the bare defect and 42 with the passivant, and proposed their forms. Rough neutral single points, and then the relaxed states' orbitals, suggested which charges could be stable with the Fermi level between about -1.6 and 2.7 eV on HSE06's scale below. No charge past ±4 was tried, nor past ±2 in a cell that differs from the clean one only by an O atom or an added H. r²SCAN relaxed the likeliest forms, and any that were built by rule, with the charge +1, 0 or −1 when bare and +1, 0 or −1 with the passivant. In each charge that the passivated one held, it also relaxed any new form among the lowest two that another learned potential found from those forms and 32 or more distortions. For the passivated defect that search had two rounds, whose starts and forms are counted together, repeats included. The second had more and other distortions, and handed up to twice as many forms to r²SCAN. HSE06 relaxed the lowest of them, and further starts. Each charge's lowest state was then solved again with a free spin and a search for lower electronic states. A charge counts only if it stays at the defect, and its periodic images are removed by this study's own solution of Komsa and Pasquarello's model for layered dielectrics. The single points are only of the charges that HSE06 holds. So small a cell can't show a shallow level. A layer's band edges are calculated apart, in the same functional on a k-mesh, and lined up by the potential at its inner atoms. They are the bulk material's, and lack a thin layer's confinement, though a monolayer's are those of the lone sheet. A crystal's have r²SCAN's shift from spin–orbit coupling, which nothing else has, and a glass's lie in the tails of its bands. No energy has vibrations or temperature.", "known_errors": "Against 10 measured activation energies of H₂'s reaction with dangling bonds and of the H's loss, with zero-point terms, HSE06 was 0.35 eV off on average (16% of their size). That missed our marks, but beat predicting no change between like cases. The others' mean misses were: HISS 0.36 eV (17%), r²SCAN 0.39 eV (18%). At the Si and Ge of a channel, its barriers counted from H₂ in the gas were on average 0.33 eV too low (21%), and its energies to free an H atom 0.48 eV too high (18%). Some of the measured barriers count from H₂ dissolved in the oxide, which could move that first error by 0.1 eV (6%) either way. Those are all in Si, SiGe, SiC or SiO₂, and no other material's, passivant's or step's energy was checked. r²SCAN's anharmonic X–H stretches were on average 2.6% from 12 measured ones, some of them on free surfaces. That failed our check, as it did no better between like cases than predicting no change. Against 10 measured levels of dangling bonds at Si and SiC under SiO₂, HSE06 was 0.58 eV off on average (28% of the gap). That failed our check, as it did no better between like cases than predicting no change. On Si its +1/0 levels were on average 0.31 eV too low (28%), and its 0/−1 levels 0.13 eV too high (12%). On SiC those of a C adatom over a second-layer C, which may not be the measured centre, were 2.01 eV too high (62%). Against 46 measured levels of main-group defects in bulk crystals, placed in the middle of such stacks' channels, HSE06 gave a value for 43, and was 0.13 eV off on average (7% of the gap). That missed our marks, but beat predicting no change between like cases. Against 24 measured levels of transition metals placed likewise, HSE06 was 0.18 eV off on average (13% of the gap). That passed our check. Against 9 measured levels in insulators, which are less surely assigned, HSE06 gave a value for 7, and was 0.54 eV off on average (8% of the insulator's calculated gap), mostly too low. That missed our marks, but beat predicting no change between like cases. Against 36 measured valence offsets at insulators, HSE06 was 0.73 eV off on average (36% of their size), mostly too low. That missed our marks, but beat predicting no change between like cases. HSE06's isotropic hyperfine couplings were a median of 22% from 9 measured ones. That missed our marks, but beat predicting no change between like cases. This stack's HSE06 barrier for holes from Si into amorphous HfO₂, as a mean over its interfaces, is 0.20 eV (8%) under the median of 6 laboratories' measurements, which span 0.6 eV. This stack's HSE06 barrier for electrons from the valence edge of Si into amorphous HfO₂, as a mean over its interfaces, is 0.07 eV (2%) under one laboratory's measurement. A 4×4 k-mesh moved r²SCAN's formation energies of seven defects by up to 0.03 eV (about 1%) in a stack on Si that is 12 Å wide, and a Si vacancy's by 0.18 eV (about 5%) in one of 11 Å. The search for forms had one round unless the method says two, and it can miss a lower one, above all in a glass. After one round, a harder search put some charge over 0.1 eV lower in r²SCAN in 18 of 70 random defects, by 0.55 eV on average (19% of those formation energies) and up to 1.3. After two, a third round did so in 8 of 50 others, by 0.47 eV on average (23% of those formation energies) and up to 1.0. A state with fewer than two unpaired electrons had our DFT code's light search for lower electronic states, and its standard one lowered none of 180 such states. In 139 defects, VASP's r²SCAN levels on the same structures differed by 0.02 eV on average (0.8% of the first layer's HSE06 gap). In 73 cases drawn at random, a wider search from another seed found a passivated form over 0.1 eV lower in r²SCAN for 21, by up to 3.44 eV (74% of its binding energy). In 69 cases, VASP's r²SCAN binding energy on the same structures differed by 0.03 eV on average (0.5%).", "notes": ["The stack was built round an H atom at this site, so a larger passivant may have less room than one that was there as the insulator grew.", "In each charge the search preferred forms in which the passivant stays as a cap on that atom. One with other bonds can be lower.", "In HSE06 the passivant isn't only a cap, as it also bonds to other atoms: in charge −1, Hf179. Such a charge's energies aren't those of one bond.", "With the passivant: Other charges were tried only in r²SCAN, which gave none that HSE06 took up. This cell can't show a shallow level.", "With the passivant: The defect may have further levels in its own layer's wider gap, since a charge whose orbital lies in the bands of Si can't be kept on it here."], "conventions": "Edges, levels and orbitals count from each functional's own valence edge of Si, where that layer comes nearest to the bare defect. A built-in field makes that edge vary with depth, which moves any energy that changes the charge. A binding energy is what it takes to remove the passivant, and a reaction energy is negative where passivation gives energy off. An energy at an edge or at mid-gap has the Fermi level there in Si, and each defect in its lowest held charge. Atoms keep their numbers in the clean stack, added ones follow those, and z runs across the layers. Each near atom is at its periodic image nearest the defect, so a bond may cross the cell's edge. An IAO charge is an atom's charge in our DFT code's intrinsic atomic orbitals.", "band_edges_eV": {"HSE06": {"Si": {"valence": 0.0, "conduction": 1.13}, "amorphous HfO₂": {"valence": -2.86, "conduction": 2.69}}, "HISS": {"Si": {"valence": 0.0, "conduction": 1.41}, "amorphous HfO₂": {"valence": -3.22, "conduction": 3.13}}, "TASK": {"Si": {"valence": 0.0, "conduction": 1.0}, "amorphous HfO₂": {"valence": -2.6, "conduction": 2.71}}, "r²SCAN": {"Si": {"valence": 0.0, "conduction": 0.76}, "amorphous HfO₂": {"valence": -2.34, "conduction": 2.11}}, "G₀W₀ from HSE06, in the bulk crystal, on HSE06's scale, with no like correction to the defect's levels": {"known_error": "G₀W₀'s edges aren't shown to be better than the hybrids'. It has no vertex terms or vibrations, its gap of Si is 1.41 eV, or 26% over the 1.12 measured at room temperature, and a start from r²SCAN made seven crystals' gaps 6 to 15% narrower.", "Si": {"valence": -0.55, "conduction": 0.86}}}, "binding_energy_eV": {"against a free O atom": {"with both in charge −1": {"HSE06": 7.47, "HISS": 7.68, "r²SCAN": 7.72}, "at the valence edge": {"HSE06": 6.15, "HISS": 5.88, "r²SCAN": 6.97}, "at mid-gap": {"HSE06": 7.03, "HISS": 7.05, "r²SCAN": 7.35}, "at the conduction edge": {"HSE06": 7.47, "HISS": 7.68, "r²SCAN": 7.72}}}, "reaction_energy_at_mid-gap_eV": {"exchanging atoms with O₂ molecules": {"HSE06": -4.32, "HISS": -4.52, "r²SCAN": -4.52}, "from H₂O, giving off H₂": {"HSE06": -1.7, "HISS": -1.76, "r²SCAN": -2.04}}, "effect on the gap of Si": {"bare, it has a deep level in the gap; with the passivant, it has the charge −1 across the gap, as a fixed charge or an ionised acceptor": ["HSE06", "HISS", "r²SCAN"]}, "lowest_held_charges_as_the_Fermi_level_rises_through_that_gap": {"bare": {"HSE06": ["+1", "0", "−1"], "HISS": ["+1", "0", "−1"], "TASK": ["0", "−1"], "r²SCAN": ["+1", "0", "−1"]}, "passivated": {"HSE06": ["−1"], "HISS": ["−1"], "r²SCAN": ["−1"]}}, "charge_transition_levels_eV": {"bare": {"+1/0": {"HSE06": 0.32, "HISS": 0.46, "TASK": -0.09, "r²SCAN": 0.01}, "0/−1": {"HSE06": 1.0, "HISS": 1.34, "TASK": 0.87, "r²SCAN": 0.75}}, "passivated": "No deep level was found."}, "agreement_of_the_functionals": {"spread_of_the_binding_energy_at_mid-gap": "0.32 eV, or 5% of HSE06's binding energy", "all_give_the_reaction_with_the_elements_one_sign": true, "all_give_one_effect_on_the_gap": true}, "bare_at_mid-gap_in_HSE06": [{"charge": "0", "net_spin_moment_mu_B": 1, "atoms": [{"atom": "Si4", "bonds_angstrom": {"O117": 1.636, "Si11": 2.323, "Si12": 2.33}, "bond_angles_degrees": [101.0, 104.2, 115.9], "iao_charge": 0.52, "iao_charge_in_the_clean_stack": 0.69}], "largest_move_of_a_host_atom_angstrom": {"within 5 Å": 0.06, "beyond": 0.01}, "hirshfeld_spins": {"Si4": 0.55}, "hyperfine_couplings_MHz": [{"atom": "Si4", "isotope": "Si-29", "isotropic": -408.9, "principal_values": [-537.4, -345.9, -343.3]}, {"atom": "Si12", "isotope": "Si-29", "isotropic": -38.5, "principal_values": [-53.7, -31.8, -29.9]}, {"atom": "Si11", "isotope": "Si-29", "isotropic": -38.4, "principal_values": [-53.7, -31.7, -29.9]}, {"atom": "O117", "isotope": "O-17", "isotropic": -21.1, "principal_values": [-36.6, -13.8, -13.1]}], "localised_orbitals": [{"eV": -0.18, "spin": "up", "filling": 1.0, "share_on_the_near_atoms": 0.75, "largest_shares": {"Si4": 0.38, "Si11": 0.08, "Si12": 0.07}}, {"eV": 1.48, "spin": "down", "filling": 0.0, "share_on_the_near_atoms": 0.54, "largest_shares": {"Si4": 0.26, "Si12": 0.06, "Si11": 0.05}}], "included_correction_for_periodic_images_eV": 0.0}], "passivated_in_HSE06": [{"charge": "−1", "net_spin_moment_mu_B": 0, "atoms": [{"atom": "O238", "bonds_angstrom": {"Si4": 1.603, "Hf179": 2.01}, "bond_angles_degrees": [143.0], "iao_charge": -0.84}, {"atom": "Si4", "bonds_angstrom": {"O238": 1.603, "O117": 1.637, "Si11": 2.334, "Si12": 2.341}, "bond_angles_degrees": [99.8, 101.5, 112.3, 112.5, 114.2, 115.0], "iao_charge": 1.09, "iao_charge_in_the_clean_stack": 0.69}, {"atom": "Hf179", "bonds_angstrom": {"O197": 1.998, "O238": 2.01, "O134": 2.033, "O202": 2.097, "O181": 2.241, "O183": 2.502}, "iao_charge": 1.64, "iao_charge_in_the_clean_stack": 1.62}, {"atom": "O198", "bonds_angstrom": {"Hf160": 1.921, "Hf235": 1.99}, "bond_angles_degrees": [110.0], "iao_charge": -0.73, "iao_charge_in_the_clean_stack": -0.74}], "new_bonds_angstrom": {"Si4–O238": 1.6, "Hf179–O181": 2.24, "Hf179–O238": 2.01}, "broken_bonds_angstrom": {"Hf179–O198": 3.15}, "largest_move_of_a_host_atom_angstrom": {"within 5 Å": 0.96, "beyond": 0.25}, "included_correction_for_periodic_images_eV": -0.08, "near_atoms_angstrom": {"O238": [0.36, -0.34, -0.63], "Si4": [-0.36, 0.34, 0.63], "O117": [-1.46, 1.48, 0.24], "Hf179": [0.31, -0.44, -2.64], "Si12": [1.13, 1.64, 1.89], "Si11": [-1.62, -1.11, 1.95], "O202": [-0.78, 1.34, -2.57], "O134": [-1.09, -1.89, -2.37], "O181": [1.89, 1.13, -2.41], "Si1": [-2.61, 2.63, 0.42], "O197": [1.44, -2.08, -2.82], "Si5": [2.56, 2.86, 0.47], "Hf211": [0.69, 2.77, -2.82], "O125": [3.12, -2.48, -0.76], "Si20": [-0.2, -2.41, 3.28], "Si23": [2.49, 0.28, 3.25], "Si19": [-3.04, 0.29, 3.2], "Si18": [-0.24, 3.05, 3.2], "Hf143": [0.18, -3.68, -2.51], "O183": [1.24, -0.45, -4.96], "O198": [-1.05, -1.93, -5.06], "Hf160": [0.14, -1.3, -6.43], "Hf235": [-2.78, -2.5, -5.88]}}], "charges_tried_and_not_held_with_the_passivant": {"r²SCAN": {"+1": "a hole lay in the stack's own filled states, wholly or in part", "0": "a hole lay in the stack's own filled states, wholly or in part"}}, "run_times": ["r²SCAN relaxation in our DFT code, 7 runs (236 to 237 atoms): 120 to 297 s each on 16 vCPUs (AMD EPYC).", "search of the defect's forms with the learned potential PET-MAD, 3 runs (236 to 237 atoms): 156 to 488 s each on 16 vCPUs (Intel Xeon).", "r²SCAN single point with a search for lower states in our DFT code, 4 runs (236 to 237 atoms): 227 to 623 s each on 16 vCPUs (AMD EPYC).", "r²SCAN rough single points on the proposed forms in our DFT code, 2 runs (236 to 237 atoms): 83 to 134 s each on 16 vCPUs (AMD EPYC, Intel Xeon 6975P-C).", "HSE06 relaxation in our DFT code (237 atoms): 712 s on 16 vCPUs (AMD EPYC).", "HSE06 single point with a search for lower states in our DFT code, 4 runs (236 to 237 atoms): 1,135 to 1,194 s each on 32 vCPUs (AMD EPYC).", "HSE06 relaxation in our DFT code, 3 runs (236 atoms): 22 to 42 s each on one H200.", "HISS single point with a search for lower states in our DFT code, 2 runs (236 atoms): 89 to 90 s each on one H200.", "HISS single point with a search for lower states in our DFT code (237 atoms): 1,365 s on 32 vCPUs (AMD EPYC).", "HISS single point with a search for lower states in our DFT code, 2 runs (236 to 237 atoms): 78 to 85 s each on one H100.", "TASK single point with a search for lower states in our DFT code, 4 runs (236 to 237 atoms): 240 to 527 s each on 16 vCPUs (AMD EPYC).", "r²SCAN relaxation in our DFT code, 9 runs (237 atoms): 13 to 25 s each on one H100.", "relaxations with a learned potential, and not DFT, 2 runs (237 atoms): 7 to 13 s each on one shared H100.", "r²SCAN single point with a search for lower states in our DFT code (237 atoms): 16 s on one H100.", "HSE06 relaxation in our DFT code (237 atoms): 25 s on one H100.", "HSE06 single point with a search for lower states in our DFT code (237 atoms): 63 s on one H100."]}